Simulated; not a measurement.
{"formula": "YAg7Ga5", "space_group": "Imm2", "property": "relaxed structure and formation energy", "method": {"name": "r²SCAN", "program": "dft", "known_error": "On alloys and other crystals with few anions or none in our tests, it missed measured formation enthalpies by 0.05 eV per atom and volumes by 1.5% on average. Its competing phases and elements may have used any of our builds. Put on one zero, their energies agreed within 0.13 meV per atom in nine of ten, but about one magnetic run in fifty ended in another state."}, "notes": ["A learned potential took the relaxation's first steps, and DFT finished it. No distortion of lower symmetry was looked for, except any that an order of spins or orbitals brings, so the crystal may be unstable against one.", "The hull is built from a list of measured and predicted phases of these elements, in the same method. Most of those were relaxed by a learned potential and then loosely by DFT, which in a few left the potential's cell as it was.", "In our tests the cohesive energies of 22 transition metals missed by 0.4 eV per atom on average, and a compound carries its elements' errors in proportion.", "The states at the Fermi level are averaged over about 0.1 eV.", "A label such as Ag1 counts that element's sites, in the structure's order.", "The formation energy is relative to hcp Y (ferromagnetic in r²SCAN, unlike the real metal; the moments lower that metal by about 40 meV per Y atom), fcc Ag and α-Ga.", "Our list of phases has no other structure of this formula, so none was compared."], "values": {"formation_energy_eV_per_atom": -0.127, "energy_above_hull_meV_per_atom": 66, "cohesive_energy_eV_per_atom": 3.08, "band_gap_eV": 0.0, "states_at_fermi_level_per_eV_per_atom": 0.29, "unenhanced_sommerfeld_coefficient_mJ_per_K2_per_mol_of_atoms": 0.68, "density_g_per_cm3": 8.69, "volume_Å3_per_atom": 17.54, "magnetic_order": "none", "dimensions_of_bonding": 3, "is_polar": true, "nearest_neighbours_Å": {"Ga–Ga": 2.63, "Ag–Ga": 2.67, "Ag–Ag": 2.83, "Y–Ag": 3.13}, "neighbours": {"Y": "10 Ag at 3.13 to 3.32 Å and 10 Ga (2 at 3.29, 4 at 3.52 and 4 at 3.57 Å)", "Ag1": "7 Ag (1 at 2.83, 2 at 3.10 and 4 at 3.32 Å), 6 Ga (4 at 2.84 and 2 at 2.88 Å) and 1 Y at 3.13 Å", "Ag2": "4 Ga at 2.83 Å, 9 Ag at 2.83 to 3.30 Å and 1 Y at 3.26 Å", "Ag3": "4 Ga at 2.67 Å, 6 Ag (2 at 2.84, 2 at 2.91 and 2 at 2.99 Å) and 2 Y at 3.32 Å [distorted icosahedron]", "Ag4": "5 Ga (2 at 2.67, 2 at 2.68 and 1 at 2.77 Å), 5 Ag at 2.84 to 3.10 Å and 2 Y at 3.30 Å [distorted icosahedron]", "Ag5": "5 Ga (2 at 2.79, 2 at 2.84 and 1 at 2.96 Å), 8 Ag at 2.83 to 3.32 Å and 1 Y at 3.27 Å", "Ga1": "4 Ga at 2.75 Å, 6 Ag (2 at 2.77, 2 at 2.88 and 2 at 2.96 Å) and 2 Y at 3.29 Å [distorted icosahedron]", "Ga2": "3 Ga (1 at 2.63, 1 at 2.65 and 1 at 2.75 Å), 7 Ag at 2.67 to 2.84 Å and 2 Y at 3.52 and 3.57 Å [icosahedron]"}, "lowest_mixture_of_other_formulas": [{"formula": "Ag7Ga2", "space_group": "P-62m", "share_of_atoms": 0.602, "formation_energy_eV_per_atom": -0.014, "structure_is_by_analogy": true}, {"formula": "YAgGa3", "space_group": "I-4m2", "share_of_atoms": 0.351, "formation_energy_eV_per_atom": -0.479, "structure_is_by_analogy": true}, {"formula": "YGa6", "space_group": "P4/nbm", "share_of_atoms": 0.047, "formation_energy_eV_per_atom": -0.345, "structure_is_from": "the Materials Project"}], "energy_above_that_mixture_meV_per_atom": 66}, "structure": {"cell": {"a": 5.275, "b": 9.381, "c": 9.213}, "sites": [["Y", "2a", 0, 0, 0], ["Ag", "2a", 0, 0, 0.3394], ["Ag", "2a", 0, 0, 0.6464], ["Ag", "2b", 0, 0.5, 0.2805], ["Ag", "4d", 0, 0.289, 0.5016], ["Ag", "4d", 0, 0.349, 0.9949], ["Ga", "2b", 0, 0.5, 0.7126], ["Ga", "8e", 0.2492, 0.2542, 0.2501]], "relaxed_in": "r²SCAN", "before_relaxation": {"source": "a calculated one from the Alexandria database", "space_group": "Imm2", "cell": {"a": 5.42, "b": 9.394, "c": 9.293}, "sites": [["Y", "2a", 0, 0, 0], ["Ag", "2a", 0, 0, 0.3396], ["Ag", "2a", 0, 0, 0.6509], ["Ag", "2b", 0, 0.5, 0.2825], ["Ag", "4d", 0, 0.2899, 0.5047], ["Ag", "4d", 0, 0.3465, 0.9978], ["Ga", "2b", 0, 0.5, 0.7171], ["Ga", "8e", 0.2487, 0.2531, 0.2529]]}}, "notes_on_the_results": {"notes": ["No lower state came from starting with parallel spins."]}, "run_times": {"relaxation_and_ground_state": ["The learned potential PET-MAD, first guess at the structure, which DFT may not use (13 atoms): 12 s on 4 vCPUs (AMD EPYC).", "r²SCAN single point, 4 runs (13 atoms): from 38 s (45 k-points, spin-polarised) to 84 s (160 k-points, spin-polarised, light settings) on 4 vCPUs (Intel Xeon), summing to 3.9 min.", "r²SCAN single point (13 atoms, 384 k-points): 29 s on 16 vCPUs (Intel Xeon).", "r²SCAN relaxation, 2 runs (13 atoms): 23 s (160 k-points, 4 steps) and 32 s (384 k-points, 5 steps) on 16 vCPUs (Intel Xeon).", "r²SCAN single point with band energies (13 atoms, 180 k-points, bands at 204 k-points): 52 s on 16 vCPUs (Intel Xeon).", "Together these used 52 vCPU-minutes."]}}